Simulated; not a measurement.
{"conductor": "Cu (fcc)", "boundary": "Σ5 (210)[001] symmetric tilt boundary", "disorientation_deg": 36.9, "guest": "B", "series": ["The resistance that guests add to the Σ5 (210)[001] symmetric tilt boundary of Cu (fcc)", "The resistance that B adds to conductors' grain boundaries"], "method": "Landauer transmission at zero bias between two semi-infinite perfect crystals, from plane-wave PAW DFT in our DFT code, in r²SCAN, PBEsol and LAK (the meta-GGA of Lebeda, Aschebrock and Kümmel), all on one structure. The junction's potential comes from a slab of 62 atoms, with about 15 Å or more of each crystal, k-points that span 38 Å or more, a Gaussian smearing of 0.1 eV and no search for lower electronic states. Each crystal's potential comes from a bulk run of its own. The plane waves fade out smoothly around 450 eV in r²SCAN, 360 eV in PBEsol and 570 eV in LAK. The conductance per area, G, is averaged over the electrons' energies at 300 K, with the atoms at rest, and is summed over 1,835 inequivalent k-points in r²SCAN, which the program refined. With G₁ and G₂ the perfect crystals' ballistic conductances, the specific resistance is 1/G − (1/G₁ + 1/G₂)/2, a formula that takes the arriving electrons' directions to be randomised. 1 fΩ m² is 10⁻¹⁵ Ω m². Those sizes and methods are of the cell with 7.0 guests per nm². The clean boundary has the same cutoffs, in its own repeat.", "structure_found_by": "The clean boundary is flat, ordered and at 0 K. 1,082 trials on interatomic potentials, ranked by the learned potential PET-MAD, proposed its forms. r²SCAN relaxed the best in a periodic bicrystal, whose boundaries are about 12 Å apart, and this is the lowest that ended soundly, or the simplest that ties with it. It was then set between two perfect crystals at r²SCAN's lattice, which were held at the offset of that bicrystal's grains, and r²SCAN relaxed the 19 Å between them again, in a slab with about 7 Å or more of each. At 1.17 guests per nm², a learned potential proposed the guest's sites, r²SCAN relaxed 8 of them, and the lowest sound one was taken. Each denser cell starts from that site in a smaller repeat, with no new search, so it needn't be the lowest form at its coverage, and whether it would form wasn't calculated. Every cell was relaxed as a bicrystal with guests at one of its two boundaries, whose grains could part and slide, and then between perfect crystals as the clean one was. The guests are an ordered array, and not a random one. The dilute guest had no moment over 0.1 μB, so no cell has spin.", "tests": "On 15 ordered grain boundaries in 11 conductors, 25 Å of each crystal in the slab changed the resistance by at most 0.5%. Relaxing a region about 10 Å thicker around each of those boundaries changed its resistance by at most 2%. As a second code, SIESTA with TBtrans repeated 200 of our smaller ordered boundaries in PBEsol, on the same structures and by the same formula. Of those, 95 had a guest, and 183 were drawn at random. It gave no result on 2 more. Our DFT code's whole resistance differed from SIESTA's by a median 1.3%, and by at most 20%. In seven null tests, in which the guest was the host's own atom in a shaken supercell, the resistance came within 1.5% of the clean boundary's, and our margin for a real change is twice that. Without the refined run, what the guests add in the main method moved by a median 0.2% of the clean boundary's resistance, and by at most 3%, in 51 cells of 19 cases. A null test at copper's coherent twin was then 3.6% off, so without that run the margin is 7% at a boundary that reflects under a tenth.", "lab_check": "We found no usable measurement of what a known amount of an impurity adds to a boundary's resistance. On elemental metals' clean boundaries this method missed its lab check, as in earlier studies, since real polycrystals resisted up to several times as much.", "the_dilute_site": {"about": "In r²SCAN, PBEsol and RPBE, on r²SCAN's structures, scaled to each method's lattice, at a fixed length and at 0 K. A negative energy favours the boundary over the guest's lowest site in the bulk. In 20 tests, twice the area moved such an energy by about 0.04 eV on average (3 to 6% of the mean size), and by 0.2 eV at most. The lab check above isn't of these energies.", "sort": "an added atom", "distance_from_the_boundary's_plane_A": 0.0, "segregation_energy_eV": {"r²SCAN": -1.61, "PBEsol": -1.69, "RPBE": -1.25}}, "by_coverage": [{"guests_per_nm2": 1.17, "guests'_spacing_along_their_rows_and_between_those_A": [8.8, 9.8], "doubts": ["Some of these results are doubtful; see the notes after them."], "results": {"r²SCAN": {"specific_resistance_fOhm_m2": 0.165, "conductance_per_fOhm_m2": 0.9719, "perfect_crystal's_ballistic_conductance_per_fOhm_m2": 1.16, "percent_of_channels_reflected": 16.0, "program's_estimate_of_the_k_sum's_error_in_the_conductance_percent": 0.6}, "PBEsol": {"specific_resistance_fOhm_m2": 0.161, "conductance_per_fOhm_m2": 0.9771, "perfect_crystal's_ballistic_conductance_per_fOhm_m2": 1.16, "percent_of_channels_reflected": 15.7, "program's_estimate_of_the_k_sum's_error_in_the_conductance_percent": 0.6}, "LAK": {"specific_resistance_fOhm_m2": 0.172, "conductance_per_fOhm_m2": 0.963, "perfect_crystal's_ballistic_conductance_per_fOhm_m2": 1.15, "percent_of_channels_reflected": 16.6, "program's_estimate_of_the_k_sum's_error_in_the_conductance_percent": 0.6}}, "clean_boundary's_specific_resistance_fOhm_m2": {"r²SCAN": 0.141, "PBEsol": 0.139, "LAK": 0.145}, "added_resistance_fOhm_m2": {"r²SCAN": 0.024, "PBEsol": 0.022, "LAK": 0.027}, "added_as_percent_of_the_clean": {"r²SCAN": 17, "PBEsol": 16, "LAK": 19}, "agreement": "All 3 methods with a value have it raise the resistance, by 16% to 19%.", "in_r²SCAN": {"guest's_neighbours_within_1.25_times_its_shortest_bonds_A": {"Cu": [2.09, 2.09, 2.17, 2.17, 2.17, 2.17, 2.2, 2.47, 2.47]}, "widening_over_the_clean_boundary_A": 0.07, "grains'_slide_from_the_start_A": 0.0, "largest_change_in_a_distance_under_3.5_A_from_the_start_A": 0.05, "guest's_Bader_charge_e": -0.35}, "notes_on_the_results": {"doubts": ["In r²SCAN and PBEsol and LAK this cell or the clean one lacks the second, refined self-consistent run, so their difference is less sure."]}}, {"guests_per_nm2": 3.5, "guests'_spacing_along_their_rows_and_between_those_A": [4.4, 6.5], "doubts": ["Some of these results are doubtful; see the notes after them."], "results": {"r²SCAN": {"specific_resistance_fOhm_m2": 0.291, "conductance_per_fOhm_m2": 0.8657, "perfect_crystal's_ballistic_conductance_per_fOhm_m2": 1.16, "percent_of_channels_reflected": 25.2, "program's_estimate_of_the_k_sum's_error_in_the_conductance_percent": 0.5}, "PBEsol": {"specific_resistance_fOhm_m2": 0.285, "conductance_per_fOhm_m2": 0.8715, "perfect_crystal's_ballistic_conductance_per_fOhm_m2": 1.16, "percent_of_channels_reflected": 24.9, "program's_estimate_of_the_k_sum's_error_in_the_conductance_percent": 0.5}, "LAK": {"specific_resistance_fOhm_m2": 0.304, "conductance_per_fOhm_m2": 0.8547, "perfect_crystal's_ballistic_conductance_per_fOhm_m2": 1.15, "percent_of_channels_reflected": 26.0, "program's_estimate_of_the_k_sum's_error_in_the_conductance_percent": 0.5}}, "clean_boundary's_specific_resistance_fOhm_m2": {"r²SCAN": 0.141, "PBEsol": 0.139, "LAK": 0.145}, "added_resistance_fOhm_m2": {"r²SCAN": 0.15, "PBEsol": 0.146, "LAK": 0.159}, "added_as_percent_of_the_clean": {"r²SCAN": 106, "PBEsol": 105, "LAK": 110}, "agreement": "All 3 methods with a value have it raise the resistance, by 105% to 110%.", "in_r²SCAN": {"guest's_neighbours_within_1.25_times_its_shortest_bonds_A": {"Cu": [2.1, 2.1, 2.17, 2.17, 2.19, 2.19, 2.22, 2.44, 2.53]}, "widening_over_the_clean_boundary_A": 0.17, "grains'_slide_from_the_start_A": 0.0, "largest_change_in_a_distance_under_3.5_A_from_the_start_A": 0.35, "guest's_Bader_charge_e": -0.37}, "notes_on_the_results": {"doubts": ["In r²SCAN and PBEsol and LAK this cell or the clean one lacks the second, refined self-consistent run, so their difference is less sure."]}}, {"guests_per_nm2": 7.0, "guests'_spacing_along_their_rows_and_between_those_A": [3.6, 4.0], "doubts": ["Some of these results are doubtful; see the notes after them."], "results": {"r²SCAN": {"specific_resistance_fOhm_m2": 0.417, "conductance_per_fOhm_m2": 0.78, "perfect_crystal's_ballistic_conductance_per_fOhm_m2": 1.16, "percent_of_channels_reflected": 32.6, "program's_estimate_of_the_k_sum's_error_in_the_conductance_percent": 0.3}, "PBEsol": {"specific_resistance_fOhm_m2": 0.414, "conductance_per_fOhm_m2": 0.783, "perfect_crystal's_ballistic_conductance_per_fOhm_m2": 1.16, "percent_of_channels_reflected": 32.4, "program's_estimate_of_the_k_sum's_error_in_the_conductance_percent": 0.3}, "LAK": {"specific_resistance_fOhm_m2": 0.437, "conductance_per_fOhm_m2": 0.7668, "perfect_crystal's_ballistic_conductance_per_fOhm_m2": 1.15, "percent_of_channels_reflected": 33.5, "program's_estimate_of_the_k_sum's_error_in_the_conductance_percent": 0.3}}, "clean_boundary's_specific_resistance_fOhm_m2": {"r²SCAN": 0.141, "PBEsol": 0.139, "LAK": 0.145}, "added_resistance_fOhm_m2": {"r²SCAN": 0.276, "PBEsol": 0.275, "LAK": 0.292}, "added_as_percent_of_the_clean": {"r²SCAN": 195, "PBEsol": 198, "LAK": 201}, "agreement": "All 3 methods with a value have it raise the resistance, by 195% to 201%.", "in_r²SCAN": {"guest's_neighbours_within_1.25_times_its_shortest_bonds_A": {"Cu": [2.12, 2.12, 2.17, 2.19, 2.2, 2.2, 2.2, 2.55, 2.56]}, "widening_over_the_clean_boundary_A": 0.29, "grains'_slide_from_the_start_A": 0.0, "largest_change_in_a_distance_under_3.5_A_from_the_start_A": 0.21, "guest's_Bader_charge_e": -0.37}, "notes_on_the_results": {"doubts": ["In r²SCAN and PBEsol and LAK this cell or the clean one lacks the second, refined self-consistent run, so their difference is less sure."]}}], "the_boundary": {"about": "In r²SCAN, for the clean boundary in the periodic bicrystal. A bond joins atoms within 3.05 Å. An atom is disturbed if its neighbours lie, as a root mean square, over a tenth of the shortest bond from their places in either grain.", "lattice_constants_A": [3.576, 3.576, 3.576], "energy_J_m2": 0.999, "excess_volume_A3_per_A2": 0.35, "repeat's_area_A2": 14.3, "the_boundary's_plane_is": "a mirror", "disturbed_atoms_per_nm2": 35.0, "net_bonds_missing_per_nm2": 21.0, "shortest_distances_A": {"bicrystal": {"Cu–Cu": 2.27}, "bulk": {"Cu–Cu": 2.53}}}, "structure_at_7.0_guests_per_nm2": {"guest's_place_among_the_atoms_between_counted_from_0": 11, "repeat_in_the_plane_A": [[3.5757, 0.0, 0.0], [-1.7878, 3.9977, 0.0]], "lower_crystal": {"fills_the_heights_below_A": 2.999, "vectors_A": [[-3.5757, 0.0, 0.0], [-1.7878, -3.9977, 0.0], [-1.7878, -1.5991, 0.7995]], "atoms_A": [["Cu", 0.893, 3.187, 6.597]]}, "atoms_between_A": [["Cu", 0.893, 1.59, 3.396], ["Cu", 0.893, 3.99, 4.201], ["Cu", -0.895, 2.39, 5.001], ["Cu", 0.893, 0.791, 5.801], ["Cu", 0.893, 3.188, 6.602], ["Cu", 2.681, 1.584, 7.402], ["Cu", -0.895, 3.986, 8.218], ["Cu", 0.893, 2.39, 8.984], ["Cu", 2.681, 0.763, 9.819], ["Cu", -0.895, 3.19, 10.666], ["Cu", 0.893, 1.6, 11.327], ["B", -0.895, 2.118, 12.49], ["Cu", 0.893, 3.944, 12.49], ["Cu", 0.892, 1.6, 13.654], ["Cu", -0.895, 3.191, 14.314], ["Cu", 2.68, 0.764, 15.161], ["Cu", 0.892, 2.391, 15.997], ["Cu", -0.895, 3.987, 16.763], ["Cu", 2.68, 1.585, 17.578], ["Cu", 0.892, 3.189, 18.379], ["Cu", 0.892, 0.792, 19.179], ["Cu", -0.895, 2.391, 19.98], ["Cu", 0.892, 3.991, 20.779], ["Cu", 0.892, 1.592, 21.584]], "upper_crystal": {"fills_the_heights_above_A": 21.981, "vectors_A": [[3.5757, 0.0, 0.0], [1.7878, 3.9977, 0.0], [1.7878, 1.5991, 0.7995]], "atoms_A": [["Cu", 0.892, 3.188, 18.383]]}}, "run_times": ["r²SCAN relaxation between two leads, in our DFT code, 2 runs (41 to 42 atoms): 29 to 173 s each on 16 vCPUs (AMD EPYC, Intel Xeon).", "r²SCAN relaxation of a bicrystal and its third vector, in our DFT code (181 atoms): 122 s on 32 vCPUs (AMD EPYC).", "r²SCAN relaxation of a bicrystal and its third vector, in our DFT code (180 atoms): 12 s on one H200.", "r²SCAN relaxation between two leads, in our DFT code, 2 runs (83 to 247 atoms): 91 to 438 s each on 32 vCPUs (AMD EPYC, Intel Xeon).", "r²SCAN transmission in our DFT code, 2 runs (123 to 367 atoms): 106 to 556 s each on one H100.", "PBEsol transmission in our DFT code, 2 runs (123 to 367 atoms): 89 to 532 s each on one H100.", "LAK transmission in our DFT code, 2 runs (123 to 367 atoms): 140 to 849 s each on one H100.", "r²SCAN transmission in our DFT code, 2 runs (61 to 62 atoms): 501 to 870 s each on 16 vCPUs (AMD EPYC, Intel Xeon).", "PBEsol transmission in our DFT code, 2 runs (61 to 62 atoms): 640 to 883 s each on 16 vCPUs (AMD EPYC, Intel Xeon).", "LAK transmission in our DFT code, 2 runs (61 to 62 atoms): 407 to 1,058 s each on 16 vCPUs (AMD EPYC).", "r²SCAN relaxation of a bicrystal and its third vector, in our DFT code, 4 runs (30 to 61 atoms): 8 to 66 s each on 16 vCPUs (AMD EPYC)."]}